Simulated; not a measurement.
{"formula": "Nb4SnGeC2", "space_group": "P-6m2", "property": "electric field gradients and quadrupole couplings", "method": {"name": "r²SCAN", "program": "dft", "known_error": "In our tests on 74 crystals, 83 quadrupole couplings of various elements lay typically 10% from the measured ones, and within 25% four times in five, though small ones can be far off."}, "notes": ["The gradients are for atoms at rest. Vzz is the tensor's principal value of largest size. A coupling is the size of eQVzz/h, for the isotope's tabulated quadrupole moment Q (Stone, IAEA, INDC(NDS)-0833, 2021). A site's number counts its element's sites in the structure's order.", "Spin–orbit coupling is left out, which can move the gradients at and beside Sn. In our tests it moved some heavy elements' by next to nothing, and Bi's in Bi₂Se₃ by over half.", "The remaining notes are on the crystal's structure and ground state.", "r²SCAN puts grey tin, the reference for Sn, about 0.1 eV per atom too far below white tin, the metal (against the real difference in Mehl et al., arXiv:2010.07168). So a metal's formation energy can be about 0.1 eV too high for each Sn atom, as our fit to measured intermetallics also finds, with a wide scatter. That changes its energy above the hull only where elemental Sn is a competing phase."], "caution": "Some of these results are doubtful; see the notes after them.", "values": {"sites": {"Nb1": {"Vzz_1e21_V_per_m2": -0.21, "asymmetry": 0.0, "Vzz_axis": "along c", "isotope": "93Nb", "quadrupole_coupling_size_MHz": 1.62, "highest_NQR_line_MHz": 0.27}, "Nb2": {"Vzz_1e21_V_per_m2": 2.28, "asymmetry": 0.0, "Vzz_axis": "along c", "isotope": "93Nb", "quadrupole_coupling_size_MHz": 17.7, "highest_NQR_line_MHz": 2.95}, "Sn": {"Vzz_1e21_V_per_m2": -25.2, "asymmetry": 0.0}, "Ge": {"Vzz_1e21_V_per_m2": -13.8, "asymmetry": 0.0, "isotope": "73Ge", "quadrupole_coupling_size_MHz": 65.6, "highest_NQR_line_MHz": 10.9}, "C": {"Vzz_1e21_V_per_m2": 0.03}}}, "structure": {"cell": {"a": 3.258, "c": 13.157}, "sites": [["Nb", "2g", 0, 0, 0.3507], ["Nb", "2h", "1/3", "2/3", 0.1752], ["Sn", "1a", 0, 0, 0], ["Ge", "1d", "1/3", "2/3", 0.5], ["C", "2i", "2/3", "1/3", 0.2621]], "relaxed_in": "r²SCAN", "starting_structure": "a calculated one from the Open Quantum Materials Database"}, "ground_state": {"method": "r²SCAN", "program": "dft", "energy_above_hull_meV_per_atom": 39, "magnetic_order": "none"}, "notes_on_the_results": {"notes": ["At Nb1, a coarser mesh of k-points changes the gradient by 7%.", "By Löwdin's projections, Nb1's d orbitals hold 4.17 electrons, and dxy + dx²−y² − (dxz + dyz)/2 − dz² is −0.08, with z along the axis of Vzz; Nb2's d orbitals hold 4.21 electrons, and dxy + dx²−y² − (dxz + dyz)/2 − dz² is −0.05, with z along the axis of Vzz. These counts move charge from anions to cations, so they compare only between sites with like neighbours, and to about 0.03 electron. A positive imbalance makes Vzz more positive, but uneven p orbitals, which aren't counted, often outweigh it.", "At Sn, Ge and C, a coarser mesh of k-points may change the gradient by up to a quarter, or by 0.04 × 10²¹ V/m² where it is small.", "At C the asymmetry comes out as 0.00. Only Vzz is given as a value, and it shows only that the gradient is near zero, since in a metal so small a one may be mostly the k-mesh's noise."]}, "run_times": {"this_property": ["r²SCAN single point with electric field gradients (8 atoms, 4,375 k-points): 16 s on 16 vCPUs (AMD EPYC).", "r²SCAN single point with electric field gradients (8 atoms, 1,815 k-points): 22 s on 4 vCPUs (AMD EPYC).", "r²SCAN single point (8 atoms, 900 k-points): 20 s on 4 vCPUs (AMD EPYC).", "Together these used 7.1 vCPU-minutes."]}}